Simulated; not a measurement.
{"material": "amorphous Sb₂₇P₇Te₆₆", "family": "selector and phase-change alloys", "design": {"base": "Te", "second": "P", "second_percent": 7, "third": "Sb", "third_percent": 27, "fourth": null, "fourth_percent": 0}, "nominal_atomic_percent": {"P": 7.0, "Sb": 27.0, "Te": 66.0}, "method": "One cell of this glass, which learned potentials quenched from the melt and DFT then relaxed. One cell's values scatter about the glass's. The melts were cooled under a load, which was chosen to bring six trial glasses near their measured densities. So fast a quench leaves more disorder than a real glass has, and the composition may really crystallise or unmix. VASP then calculated the cells in r²SCAN+rVV10 at one k-point, without spin. A cell counts as relaxed if no force is over 0.15 eV/Å. A learned potential proposes how the ions follow a strain or a field, and directions in which it slides are pinned. That can leave one cell's modulus a fifth too high. The moduli are Voigt's averages, an upper bound. Neighbours are counted within 0.4 Å of the sum of their covalent radii but not across four-membered rings, and their means are over the atoms. The mean bond length averages each kind of bond's median. The formation energy is from the elements' crystals and molecules, whose runs had their own cutoff and k-meshes, with no correction. The electrons' responses are plain r²SCAN's. The spectrum is of independent electrons on a finer mesh, with the empty bands raised by HSE06's shift. Tauc's line is fitted where α is 100,000 to 400,000 per cm. The index is at 1550 nm, from that spectrum alone. The index leaves out the defects' absorption, below the Tauc gap or under 0.25 eV in r²SCAN. A nearly gapless cell's index can be a fifth from the others'.", "check_against_measurements": {"summary": "Against measurements on chalcogenide films and glasses, this method's mean error, and its root-mean-square error in a change, were: density 3% low and 4% (32 cases, and 1 with no value); Young's modulus 14% low and 20% (32 cases); index 7% high and 11% (18 cases); dielectric constant κ 4% high and 24% (8 cases, and 2 with no value); Tauc gap 22% low and 29% (27 cases). Over amorphous materials of all sorts, they were 1% high and 2% for 50 bond lengths, and 1% high and 13% for 53 coordination numbers. Between like materials the Tauc gap did no better than predicting no change. There were too few cases to judge dielectric constant κ. No formation energy or thermal conductivity was compared.", "properties": {"density": {"bar": "met", "least_change_taken_as_resolved": "10%"}, "Young's modulus": {"bar": "missed, with an error in a change of 20%, against a bar of 13% and 44% for predicting no change", "least_change_taken_as_resolved": "22%"}, "refractive index": {"bar": "missed, with an error in a change of 11%, against a bar of 3.5% and 22% for predicting no change", "least_change_taken_as_resolved": "13%"}, "mean bond length": {"bar": "missed, with an error in a change of 2.7% among films, against a bar of 2% and 22% for predicting no change", "least_change_taken_as_resolved": "4%"}, "mean coordination number": {"bar": "missed, with an error in a change of 13% (15% among films), against a bar of 10% and 69% for predicting no change", "least_change_taken_as_resolved": "17%"}}, "failed": {"Tauc gap, between like materials": "an error in a change of 29%, against a bar of 9% and 24% for predicting no change"}}, "atoms_in_the_cell": {"P": 7, "Sb": 27, "Te": 66}, "density_g_per_cm3": 5.7, "youngs_modulus_gpa": 21.315, "mean_coordination": 2.58, "mean_bond_length_angstrom": 2.834, "formation_energy_ev_per_atom": 0.061, "bulk_modulus_gpa": 18.058, "shear_modulus_gpa": 8.178, "failures": [], "structure_from_the_learned_potential": {"cubic_cell_side_angstrom": 14.904, "positions_angstrom": {"P": [[13.312, 14.464, 11.967], [9.697, 2.647, 2.662], [5.084, 9.121, 0.386], [4.311, 7.317, 14.212], [11.215, 1.009, 2.939], [12.34, 8.655, 14.301], [3.267, 11.116, 8.435]], "Sb": [[8.064, 14.054, 4.446], [6.619, 6.177, 14.404], [7.812, 13.905, 11.464], [4.549, 0.075, 2.548], [12.52, 10.555, 5.884], [5.423, 10.485, 4.87], [1.262, 10.018, 5.295], [8.849, 2.177, 8.652], [2.715, 4.638, 12.699], [1.525, 10.512, 0.243], [3.518, 8.847, 11.866], [0.979, 5.376, 4.613], [9.106, 8.139, 8.314], [2.751, 6.324, 1.327], [1.568, 0.978, 5.428], [4.377, 2.941, 6.014], [12.515, 6.772, 6.313], [13.881, 12.764, 13.831], [1.507, 0.933, 14.061], [4.936, 4.937, 3.001], [10.902, 13.116, 9.315], [10.295, 7.493, 0.357], [10.874, 10.365, 12.162], [0.842, 2.023, 9.823], [12.818, 2.573, 6.354], [7.31, 1.675, 14.621], [4.661, 14.743, 8.505]], "Te": [[1.465, 13.365, 12.597], [7.94, 7.935, 5.609], [11.828, 8.834, 8.32], [14.365, 11.632, 3.743], [10.057, 1.847, 6.053], [10.482, 12.465, 14.136], [12.571, 6.085, 11.715], [8.693, 9.828, 0.656], [3.353, 6.536, 9.993], [9.945, 7.164, 11.938], [4.929, 14.77, 14.486], [8.99, 11.117, 10.139], [7.744, 11.552, 6.204], [5.12, 2.619, 8.767], [3.208, 9.18, 2.22], [2.295, 13.256, 2.88], [6.952, 3.945, 5.195], [10.122, 5.598, 3.901], [3.627, 6.258, 5.182], [14.037, 1.915, 12.765], [13.036, 0.682, 8.697], [0.825, 5.324, 10.669], [13.246, 10.017, 1.299], [11.298, 2.225, 10.221], [13.036, 11.487, 10.793], [7.409, 9.191, 13.158], [7.533, 13.361, 14.395], [9.462, 10.026, 4.31], [6.262, 5.253, 11.339], [10.301, 13.577, 2.674], [5.261, 3.695, 14.866], [10.804, 14.761, 12.416], [5.177, 0.226, 5.553], [8.953, 4.498, 11.899], [3.126, 1.967, 11.782], [12.29, 1.517, 0.698], [7.184, 1.8, 11.688], [1.671, 10.226, 10.151], [1.046, 8.476, 13.259], [14.804, 11.293, 7.427], [0.199, 7.143, 2.478], [6.319, 12.61, 2.717], [2.325, 2.546, 3.126], [6.749, 7.034, 2.368], [4.099, 11.106, 14.01], [5.001, 13.333, 11.25], [8.177, 14.362, 8.456], [9.469, 5.333, 7.975], [12.339, 4.991, 8.481], [1.122, 3.252, 7.134], [6.537, 5.778, 7.301], [13.808, 0.34, 4.869], [11.41, 8.004, 3.005], [9.799, 3.452, 0.276], [5.531, 11.189, 9.478], [1.822, 14.458, 8.715], [1.203, 4.086, 0.085], [11.09, 12.872, 6.476], [13.27, 6.275, 14.437], [14.318, 14.479, 1.196], [0.339, 7.222, 6.75], [12.657, 4.4, 3.93], [4.081, 9.084, 7.19], [7.397, 1.655, 2.825], [3.172, 12.293, 5.357], [6.332, 7.793, 10.234]]}}, "structure_relaxed_by_dft": {"cubic_cell_side_angstrom": 15.145, "positions_angstrom": {"P": [[13.347, 14.938, 12.119], [9.701, 2.775, 2.667], [5.403, 9.148, 0.398], [4.6, 7.383, 14.451], [11.25, 1.174, 2.987], [12.551, 8.826, 14.747], [2.895, 11.38, 8.626]], "Sb": [[8.149, 14.362, 4.376], [6.858, 6.156, 14.81], [7.794, 14.212, 11.575], [4.335, 0.297, 2.751], [12.607, 10.455, 6.24], [5.815, 10.777, 4.374], [1.372, 9.8, 5.155], [8.891, 2.131, 8.61], [2.957, 4.583, 12.737], [2.031, 10.895, 0.195], [3.513, 9.063, 11.97], [1.128, 5.483, 4.672], [9.373, 8.167, 8.636], [3.039, 6.394, 1.283], [1.468, 0.843, 5.56], [4.51, 2.867, 6.218], [12.699, 6.726, 6.598], [13.862, 13.147, 13.912], [1.434, 0.946, 14.343], [5.112, 4.994, 3.246], [10.945, 13.411, 9.425], [10.437, 7.963, 0.737], [10.906, 10.554, 12.094], [0.854, 2.098, 9.937], [12.971, 2.527, 6.582], [7.397, 1.78, 14.802], [4.63, 14.939, 8.735]], "Te": [[1.432, 13.443, 13.155], [8.12, 8.085, 6.023], [12.297, 8.801, 8.647], [14.31, 11.209, 3.627], [10.289, 1.517, 6.186], [10.43, 12.511, 14.197], [12.973, 6.203, 12.135], [8.898, 10.314, 0.52], [3.474, 6.765, 10.147], [10.364, 7.365, 12.345], [4.956, 0.005, 14.777], [9.061, 11.346, 10.109], [7.755, 11.891, 6.186], [5.082, 2.611, 8.983], [3.593, 9.279, 2.187], [2.24, 13.519, 2.969], [7.094, 3.924, 5.42], [10.468, 5.409, 3.695], [3.781, 6.342, 5.394], [14.234, 2.003, 12.991], [13.169, 0.777, 9.069], [1.037, 5.447, 10.778], [13.881, 10.525, 0.904], [11.211, 2.279, 10.343], [13.053, 11.839, 10.756], [7.691, 9.181, 13.012], [7.478, 13.724, 14.476], [9.376, 10.162, 4.503], [6.57, 5.347, 11.556], [10.345, 13.999, 2.543], [5.343, 3.799, 15.094], [10.938, 15.112, 12.737], [5.138, 0.142, 5.669], [9.258, 4.732, 12.137], [3.074, 1.809, 12.007], [12.426, 1.719, 0.794], [7.362, 1.873, 11.83], [1.548, 10.492, 10.522], [1.248, 8.705, 13.675], [15.139, 11.527, 6.986], [0.504, 7.25, 2.513], [6.372, 12.928, 2.59], [2.316, 2.428, 3.249], [7.034, 6.921, 2.507], [4.652, 11.203, 14.249], [5.027, 13.456, 11.389], [7.973, 14.587, 8.482], [9.754, 5.35, 8.162], [12.628, 4.94, 8.775], [1.026, 3.213, 7.156], [6.75, 5.701, 7.58], [13.935, 0.365, 4.965], [11.49, 8.107, 3.38], [9.733, 3.667, 0.309], [5.292, 11.443, 9.393], [1.728, 14.679, 8.952], [1.362, 4.369, 15.056], [11.352, 12.928, 6.681], [13.585, 6.541, 14.863], [14.316, 14.785, 1.126], [0.358, 7.272, 6.772], [12.969, 4.323, 4.152], [3.786, 9.481, 7.222], [7.375, 1.762, 2.87], [3.34, 12.076, 5.143], [6.635, 7.93, 10.558]]}}, "run_times": ["melt and quench on a learned NEP in LAMMPS, and an anneal on PET-MAD-S 1.6, 6 runs (100 atoms): 1,023 to 1,690 s each on 4 vCPUs (AMD EPYC).", "r²SCAN+rVV10 relaxation in VASP, 6 runs (100 atoms): 760 to 2,750 s each on 16 vCPUs (AMD EPYC, Intel Xeon).", "r²SCAN response to a field in VASP, with no result, 2 runs: 111 to 16,643 s each on 16 vCPUs (AMD EPYC).", "r²SCAN+rVV10 elastic constants in VASP, 6 runs (100 atoms): 878 to 1,295 s each on 16 vCPUs (AMD EPYC, Intel Xeon).", "HSE06 levels in VASP, 4 runs (100 atoms): 221 to 290 s each on 16 vCPUs (AMD EPYC).", "r²SCAN optical spectrum in VASP, 4 runs (100 atoms): 658 to 784 s each on 16 vCPUs (AMD EPYC, Intel Xeon).", "r²SCAN response to a field in VASP, 2 runs (100 atoms): 2,379 to 8,202 s each on 16 vCPUs (AMD EPYC, Intel Xeon).", "r²SCAN+rVV10 force constants in VASP, 2 runs (100 atoms): 612 to 709 s each on 16 vCPUs (Intel Xeon)."]}